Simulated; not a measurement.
{"formula": "Ca3LaSb3", "space_group": "P2_13", "property": "band gap", "method": {"name": "HSE06, without phonons or spin–orbit coupling, but for the values that name the coupling", "program": "dft", "known_error": "In our tests on 150 semiconductors to which it gave 1 to 4 eV, HSE06 missed the measured gap by 0.3 eV on average, and was up to about 1 eV too narrow in ionic ones."}, "notes": ["HSE06's band edges were sought on its k-mesh, at points where the ground state's bands lie at or near their edges, and where its own levels pointed to a narrower gap. So a place that symmetry doesn't fix is usually taken from those bands, and is only rough.", "The change that spin–orbit coupling makes to the gap is from HSE06 made self-consistent with it.", "HSE06's band edges weren't searched for again with the coupling, so its gap with that may really be narrower.", "In our tests on 16 gaps under 4 eV, HSE06 with the coupling was 0.2 eV narrower than measured on average, and it can be 1 eV narrower in an ionic crystal.", "Coordinates of k are in the reciprocal axes of the conventional cell."], "caution": "The crystal's structure or ground state is in some doubt; see the notes after the results.", "values": {"band_gap_eV": 1.22, "gap_type": "indirect", "valence_top_at": "Γ", "conduction_bottom_at": "near k = (0.17, 0.17, 0.17)", "least_direct_gap_eV": 1.28, "least_direct_gap_at": "Γ", "band_gap_with_spin_orbit_eV": 1.01, "least_direct_gap_with_spin_orbit_eV": 1.06}, "structure": {"cell": {"a": 9.532}, "sites": [["Ca", "4a", 0.0711, 0.0711, 0.0711], ["Ca", "4a", 0.5744, 0.5744, 0.5744], ["Ca", "4a", 0.8204, 0.8204, 0.8204], ["La", "4a", 0.3194, 0.3194, 0.3194], ["Sb", "12b", 0.0019, 0.7498, 0.1233]], "relaxed_in": "r²SCAN+rVV10", "starting_structure": "a calculated one from the Alexandria database"}, "ground_state": {"method": "r²SCAN+rVV10", "program": "dft", "energy_above_hull_meV_per_atom": 0, "band_gap_eV": 1.05, "band_gap_with_spin_orbit_eV": 0.87, "magnetic_order": "none"}, "notes_on_the_results": {"notes": ["At their nearest, the two edges' k-points lie 0.19 Å⁻¹ apart.", "The remaining notes are on the crystal's structure and ground state.", "An estimate puts this formula's other structure higher. It rests on a stored DFT result in the DFT code's r²SCAN+rVV10.", "The ground state's band edges weren't searched for again with spin–orbit coupling, so its gap with that may be too wide."]}, "run_times": {"this_property": ["HSE06 single point with band energies (28 atoms, 3×3×3 k-mesh, bands at 4 k-points): 91 s on 32 vCPUs (AMD EPYC).", "HSE06 single point with band energies (28 atoms, 4 k-points, bands at 1 k-point): 25 s on 16 vCPUs (AMD EPYC).", "HSE06+SOC single point with band energies (28 atoms, 4 k-points, bands at 1 k-point): 1.7 min on 32 vCPUs (AMD EPYC).", "Together these used 1.8 vCPU-hours."]}}